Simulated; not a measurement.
{"material": "amorphous Si₅₀B₄₅Al₅ oxide", "nominal_atomic_percent": {"Al": 1.82, "B": 16.36, "O": 63.64, "Si": 18.18}, "how_its_cells_were_made": "The learned potential PET-MAD-S 1.6 cooled 6 melts of about 99 atoms (starting temperature 4100 to 4500 K) at 110 to 120 K/ps, with its pressure corrected to DFT's, to 45% of their starting temperature, and then to 300 K in a few ps. VASP, in r²SCAN+rVV10 without spin, then relaxed each glass's atoms and volume at 0 K. Springs kept the hot anions from pairing. So fast a quench leaves more disorder than a real glass has, and the composition may really crystallise or unmix.", "cell": "Number 5 of 6. One cell's values scatter about the glass's.", "atoms_in_the_cell": {"Al": 2, "B": 16, "O": 63, "Si": 18}, "structure": {"method": "A learned potential's quench, last relaxed in r²SCAN+rVV10 by our DFT code.", "cubic_cell_side_angstrom": 11.072, "positions_angstrom": {"Al": [[1.71, 3.34, 6.92], [3.16, 1.56, 8.44]], "B": [[9.65, 5.24, 1.06], [0.97, 0.88, 4.26], [0.46, 6.23, 7.64], [6.46, 7.03, 10.85], [3.44, 1.33, 3.85], [3.45, 4.84, 5.18], [6.63, 9.78, 9.25], [8.33, 9.37, 2.04], [7.64, 7.74, 8.85], [6.65, 10.7, 0.6], [1.34, 8.35, 3.12], [4.2, 6.35, 10.42], [5.16, 11.01, 7.39], [6.36, 6.31, 7.45], [9.52, 7.68, 0.37], [9.85, 8.51, 3.56]], "O": [[0.4, 10.31, 0.96], [10.12, 4.0, 0.69], [10.49, 5.92, 6.86], [4.26, 2.83, 0.77], [8.93, 5.33, 2.2], [9.59, 4.83, 4.63], [1.58, 7.07, 2.64], [2.74, 3.29, 8.54], [3.54, 1.02, 10.04], [10.28, 0.74, 7.63], [8.29, 1.61, 9.17], [7.18, 5.88, 4.01], [4.3, 0.94, 7.31], [4.22, 7.0, 2.87], [0.18, 0.53, 5.3], [9.41, 7.31, 3.99], [9.87, 6.34, 0.29], [5.84, 2.21, 9.84], [5.7, 4.15, 2.58], [3.7, 7.18, 0.31], [4.74, 5.07, 4.79], [7.57, 6.73, 7.93], [4.14, 0.16, 3.65], [7.6, 7.39, 10.2], [10.68, 2.56, 9.55], [3.37, 5.65, 9.62], [10.19, 8.48, 10.55], [6.31, 0.08, 8.24], [1.35, 4.24, 10.58], [3.11, 8.44, 8.11], [5.54, 6.24, 10.18], [8.75, 8.24, 1.34], [6.84, 3.51, 4.98], [1.3, 5.17, 8.05], [4.45, 9.35, 1.72], [10.1, 0.0, 10.07], [1.24, 9.58, 9.62], [6.18, 7.48, 1.04], [2.65, 0.26, 1.62], [4.98, 9.77, 6.83], [3.11, 4.76, 2.17], [0.15, 3.45, 6.23], [3.07, 3.88, 6.01], [1.68, 1.49, 7.37], [2.53, 5.7, 4.58], [6.24, 5.03, 7.03], [5.61, 0.53, 0.77], [5.26, 7.15, 7.37], [7.61, 9.05, 8.5], [0.11, 8.79, 3.47], [8.96, 9.52, 3.24], [0.7, 7.5, 8.03], [7.34, 10.25, 1.7], [1.15, 9.97, 7.09], [7.07, 10.33, 10.44], [2.25, 1.28, 4.53], [8.7, 3.96, 6.9], [0.79, 1.94, 0.69], [3.87, 2.52, 3.38], [5.36, 9.09, 9.28], [0.46, 0.85, 3.01], [2.35, 9.27, 3.27], [6.62, 2.47, 7.34]], "Si": [[4.65, 7.76, 1.52], [7.13, 3.76, 6.56], [0.57, 0.39, 6.84], [6.11, 4.65, 4.08], [6.78, 1.63, 8.68], [8.78, 5.86, 3.7], [4.23, 3.56, 2.2], [10.03, 4.51, 6.15], [4.77, 1.58, 10.92], [3.43, 10.25, 2.57], [2.85, 6.12, 3.05], [2.22, 4.63, 9.31], [11.01, 9.85, 10.56], [4.7, 8.57, 7.88], [0.17, 3.18, 10.95], [1.06, 0.6, 1.54], [9.84, 1.24, 9.09], [1.56, 8.86, 8.21]]}}, "density": {"method": "The volume that VASP's r²SCAN+rVV10 gave after the learned potential's quench.", "known_error": "It was 4% from the measured density (root mean square) in 45 oxide glasses and dense films.", "g_per_cm3": 2.13}, "thermal_conductivity": {"method": "Calculated by the harmonic theory of Allen and Feldman, in r²SCAN+rVV10 without spin, by our plane-wave PAW DFT code. That relaxed the cell's atoms again at its volume, to 0.003 eV/Å, and found its force constants by perturbation theory, at 500 eV and Γ. They were interpolated to 4×4×4 wavevectors, with the long-ranged forces of the Born charges. A mode's diffusivity sums its couplings to the others by the heat flux, and we gave that sum's delta function a Gaussian's standard deviation of 1.7 meV, which is four spacings of the lower half of the modes. The modes have Bose–Einstein statistics, and the structure is frozen at every temperature. Anharmonicity, the long free paths of sound waves, any electrons' heat and a film's interfaces are left out.", "known_error": "It usually reads low, and it failed its check on films. For about 55 bulk oxide glasses at room temperature, it gave a median 0.8 of the measured value, and 0.65 to 1.1 for eight in ten. About a quarter of those were measured as diffusivities, which we multiplied by our own heat capacities. For 19 oxide and nitride films the median was 0.8 too, but that range was 0.5 to 1.6, and it predicted the changes between one laboratory's films no better than assuming none. In–Zn and In–Ga–Zn oxides read 0.45 to 0.75, and no oxide of Hf or Zr could be checked. Other temperatures are nearly unchecked, and the cold values can be much lower still, as Si₃N₄'s was at 100 K.", "at_300_k_w_per_m_k": 0.815, "along_x_y_and_z_at_300_k_w_per_m_k": [0.808, 1.0, 0.638], "by_temperature_w_per_m_k": {"100 K": 0.415, "150 K": 0.564, "200 K": 0.672, "250 K": 0.753, "300 K": 0.815, "400 K": 0.906, "500 K": 0.966, "600 K": 1.01}}, "dielectric_response": {"method": "Perturbation theory in r²SCAN+rVV10 by our DFT code, on a shifted 2×2×2 mesh, with the ions' part from the harmonic modes at Γ. One soft mode can dominate that part in a cell.", "known_error": "These weren't themselves checked against measurements. In 356 oxide cells both constants were a median 2% above those of a method in VASP, whose static constant erred by about 25% against measured oxides. That one was 1.6 to 1.8 times too high for five of nine films with much La or Zr, and only 0.4 to 0.6 of the four highest measured constants, those of Nb₂O₅, SrTa₂O₆, LaLuO₃ and a bismuth borate.", "electronic_dielectric_constant": 2.17, "static_dielectric_constant": 3.98, "mean_born_charges_e": {"Al": 2.72, "B": 2.24, "O": -1.58, "Si": 3.25}}, "run_times": ["r²SCAN+rVV10 relaxation, perturbation theory with a field and Allen–Feldman sums in our DFT code (99 atoms): 400 s on 16 vCPUs (AMD EPYC)."]}